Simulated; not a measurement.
{"formula": "La2Rh2Sn", "space_group": "C2/c", "property": "plasma frequency and Fermi velocity", "method": {"name": "r²SCAN", "program": "The DFT code and BoltzTraP2 26.3.1", "known_error": "In our tests on 28 metals, its plasma frequencies missed the measured ones by 13% in the median and were mostly too high, most of all in the magnets Fe and FeSn, at 1.7 and 2.6 times the measured."}, "notes": ["BoltzTraP2 interpolated the bands from 5351 irreducible k-points. The sums over the Fermi surface are at 300 K, without spin–orbit coupling. The plasma frequency is Drude's, unscreened. All electrons are taken to have one mean free path λ, which isn't calculated. Correlations that make electrons heavier are left out."], "values": {"plasma_frequency_eV": 2.45, "rms_fermi_velocity_1e5_m_per_s": 2.85, "resistivity_times_mean_free_path_1e-16_ohm_m2": 25.0, "lowest_plasma_frequency_eV": 2.33, "highest_plasma_frequency_eV": 2.68, "resistivity_times_mean_free_path_along_best_axis_1e-16_ohm_m2": 21.1, "resistivity_times_mean_free_path_along_worst_axis_1e-16_ohm_m2": 27.9}, "structure": {"cell": {"a": 10.322, "b": 5.704, "c": 8.272, "beta": 105.18}, "sites": [["La", "8f", 0.1471, 0.1633, 0.1484], ["Rh", "8f", 0.1362, 0.366, 0.5014], ["Sn", "4e", 0, 0.6557, 0.25]], "relaxed_in": "r²SCAN", "starting_structure": "a calculated one from the Alexandria database"}, "ground_state": {"method": "r²SCAN", "program": "dft", "energy_above_hull_meV_per_atom": 6, "magnetic_order": "none"}, "notes_on_the_results": {"notes": ["The plasma frequency is 2.68 eV at 3° from c, 2.34 at 3° from the normal to the bc plane and 2.33 along b, with a root mean square of 2.45. On their own k-mesh, these sums have 0.67 states per eV and atom at the Fermi level.", "The resistivity times λ is 21.1 × 10⁻¹⁶ Ω m² at 2° from c, 27.2 at 2° from the normal to the bc plane and 27.9 along b, with a harmonic mean of 25.0."]}, "run_times": {"this_property": ["r²SCAN single point with band energies, 13 runs (10 atoms, 200 k-points): from 14 s (bands at 93 k-points) to 52 s (bands at 1,338 k-points) on 16 vCPUs (AMD EPYC), summing to 7.7 min.", "BoltzTraP2, band interpolation and Boltzmann transport, 4 runs (10 atoms, 6 bands): from 3 s (93 irreducible k-points) to 14 s (1,842 irreducible k-points) on 4 vCPUs (AMD EPYC), summing to 24 s.", "BoltzTraP2, band interpolation and Boltzmann transport (10 atoms, 6 bands, 5,351 irreducible k-points): 79 s on 32 vCPUs (AMD EPYC).", "Together these used 2.8 vCPU-hours."]}}